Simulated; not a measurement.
{"formula": "Hg4CdS5", "space_group": "P3m1", "property": "second-order optical susceptibility", "method": {"name": "r²SCAN perturbation theory to third order, for the electrons at low frequency with the ions held, on the structure from r²SCAN+rVV10", "program": "The DFT code, with our own scripts for the figures over directions", "known_error": "The error of these figures isn't known, since our tests against measurement counted no such run."}, "notes": ["The response has local fields but no excitons, and keeps r²SCAN's own gap, which is about 0.1 eV on its k-mesh, though a mesh can miss the band edges."], "caution": "Some of these results are doubtful; see the notes after them.", "structure": {"cell": {"a": 4.165, "c": 33.946}, "sites": [["Hg", "1a", 0, 0, 0], ["Hg", "1a", 0, 0, 0.1988], ["Hg", "1a", 0, 0, 0.3979], ["Hg", "1a", 0, 0, 0.5987], ["Hg", "1a", 0, 0, 0.7994], ["Hg", "1b", "1/3", "2/3", 0.4984], ["Hg", "1b", "1/3", "2/3", 0.6991], ["Hg", "1b", "1/3", "2/3", 0.8998], ["Cd", "1b", "1/3", "2/3", 0.1], ["Cd", "1b", "1/3", "2/3", 0.2989], ["S", "1a", 0, 0, 0.1235], ["S", "1a", 0, 0, 0.3225], ["S", "1a", 0, 0, 0.5233], ["S", "1a", 0, 0, 0.724], ["S", "1a", 0, 0, 0.9247], ["S", "1b", "1/3", "2/3", 0.025], ["S", "1b", "1/3", "2/3", 0.224], ["S", "1b", "1/3", "2/3", 0.423], ["S", "1b", "1/3", "2/3", 0.6237], ["S", "1b", "1/3", "2/3", 0.8244]], "relaxed_in": "r²SCAN+rVV10", "starting_structure": "a calculated one from the Alexandria database"}, "values": {"powder_d_pm_per_V": null, "largest_d_with_pump_and_harmonic_polarised_alike_pm_per_V": null}, "ground_state": {"method": "r²SCAN+rVV10", "program": "dft", "energy_above_hull_meV_per_atom": 36, "magnetic_order": "none"}, "notes_on_the_results": {"notes": ["This run failed a check, so its figures are only in these notes, as calculated, and aren't given as values. In r²SCAN+rVV10 the gap is only 0.07 eV, under our limit of 0.3 eV, below which a response of third order may be far off. In r²SCAN+rVV10 the least direct gap is only 0.07 eV, under our limit of 0.7 eV, below which a response of third order depends strongly on the gap, and may not be converged. The program's own bound on the numerical error of its third-order response, in r²SCAN, stayed over a quarter of the largest entry on the meshes that were tried.", "d = χ⁽²⁾/2 in pm/V, with x along a and z along c: d₃₃ = −492, d₃₁ = −119, d₂₂ = +14.4, and symmetry gives the rest.", "Kurtz and Perry's root mean square over orientations, as for a powder, is 268 pm/V. With the pump and its harmonic polarised alike, d reaches 492 pm/V, along c.", "The electrons' refractive index at low frequency is 3.177 for light polarised across c and 3.140 along it. Miller's ratio, the powder's d over the cube of the mean susceptibility of 9.02, is 0.366 pm/V.", "The k-points, the basis and the real-space grids leave an error of up to about 100% of the largest entry of χ⁽²⁾. That is the program's own bound, whose part from the k-points was 2 to 25 times the true error in our tests.", "Spin–orbit coupling, which this response leaves out, closes the crystal's calculated gap, and if it closes the real one these values don't hold.", "The remaining notes are on the crystal's structure and ground state.", "In r²SCAN+rVV10, a gap as narrow as this crystal's is often half the real one, or less."]}, "run_times": {"this_property": ["r²SCAN DFPT Raman tensors and χ⁽²⁾ with their ground state, 2 runs (20 atoms, 196-point k-mesh for the field's response in a reduced basis): 97 min (36 k-points) and 2.0 h (64 k-points) on 16 vCPUs (Intel Xeon)."]}}